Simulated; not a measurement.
{"formula": "K2NaYF6", "space_group": "Fm-3m", "property": "effective masses", "method": {"name": "r²SCAN without spin–orbit coupling or phonons, as the bare bands' conductivity masses, averaged over each edge's carriers at 300 K", "program": "The DFT code and BoltzTraP2 26.3.1", "known_error": "We have no test on bands as narrow as its holes', whose masses depend strongly on the functional, and whose real carriers often hop as small polarons, while in our tests the electrons' masses of 12 semiconductors were 8% off HSE06's."}, "notes": ["The distance to the next band is the least at one k-point, among the states within 0.1 eV of the edge.", "The remaining notes are on the crystal's structure and ground state.", "The gap of a halide in r²SCAN is typically 25 to 35% too narrow, by our tests."], "structure": {"cell": {"a": 8.727}, "sites": [["K", "8c", 0.25, 0.25, 0.25], ["Na", "4a", 0, 0, 0], ["Y", "4b", 0.5, 0.5, 0.5], ["F", "24e", 0.2536, 0, 0]], "relaxed_in": "r²SCAN", "starting_structure": "a calculated one from the Materials Project"}, "values": {"electron_mass_mₑ": 0.57, "electron_density_of_states_mass_mₑ": 0.56, "effective_density_of_conduction_states_at_300_K_per_cm3": 1.1e+19, "conduction_bottom_at": "Γ", "distance_to_the_next_conduction_band_eV": 1.86, "hole_mass_mₑ": 5.5, "hole_density_of_states_mass_mₑ": 19, "effective_density_of_valence_states_at_300_K_per_cm3": 2.1e+21, "valence_top_at": "Γ", "distance_to_the_next_valence_band_eV": 0.0}, "ground_state": {"method": "r²SCAN", "program": "dft", "energy_above_hull_meV_per_atom": 50, "magnetic_order": "none"}, "notes_on_the_results": {"notes": ["Three bands meet at the valence top."]}, "run_times": {"this_property": ["r²SCAN single point with band energies, 4 runs (10 atoms, 4×4×4 k-mesh): from 6 s (bands at 20 k-points) to 13 s (bands at 111 k-points) on 4 vCPUs (AMD EPYC), summing to 34 s.", "r²SCAN single point with band energies, 2 runs (10 atoms, 4×4×4 k-mesh, bands at 320 k-points): 7 to 14 s each on 16 vCPUs (AMD EPYC).", "BoltzTraP2, band interpolation and Boltzmann transport (10 atoms, 10 bands, 175 irreducible k-points): 7 s on 4 vCPUs (Intel Xeon).", "Together these used 8.3 vCPU-minutes."]}}